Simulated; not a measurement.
{"formula": "ErAu2In", "space_group": "Fm-3m", "property": "phonon spectrum", "method": {"name": "harmonic phonons by finite displacements in r²SCAN", "program": "Our DFT code for the forces and phonopy 4.13 for the interpolation, with our own scripts for the force constants and sums", "known_error": "In our tests on crystals that r²SCAN makes metals without moments, the entropy at 298 K was typically 2% from the measured one and at worst 13% too low (13 crystals), the highest optical frequency at Γ, without any longitudinal shift, typically 4% and at worst 14% (14), and the zone's boundary wasn't tested."}, "notes": ["The force constants are from frozen waves at 6 distinct wavevectors, on a superlattice that is at least 13 Å across.", "The electrons are smeared by 0.15 eV, which weakens any anomaly that comes from the Fermi surface.", "The sums over the modes are given whether or not the crystal survives to each temperature, and leave out anharmonicity, thermal expansion and the electrons' part.", "The sums also lack the part of the 4f electrons that are held in the core.", "The k-points can move a metal's low modes far: in our tests a denser mesh raised one by half in one metal, and made a large imaginary one real in another.", "An instability that the Fermi surface causes between the calculated wavevectors could be missed, as could a weak one to a uniform strain.", "The Debye temperature is that of a Debye spectrum with the same mean frequency, and can lie far from the usual one, which rests on the sound waves.", "The dispersion's lines are in the reciprocal axes of the conventional cell, and run from Γ up to the wave that doubles the primitive cell. A point with * is interpolated, which is least sure for the lowest branches, and can make a real mode imaginary.", "Our tests of these vibrations against measurement had no crystal with a partly filled 4f shell in the core.", "The values leave out spin–orbit coupling.", "The remaining notes are on the crystal's structure and ground state.", "Er is calculated as trivalent, with its 4f electrons held in the core, so their moment and levels are left out. Its PAW file is pslibrary's, regenerated with an added f projector that was set by agreement with VASP.", "The ground state's values with spin–orbit coupling are our DFT code's without it, plus the changes that VASP finds in r²SCAN, since our DFT code can't add it with our PAW files that hold 4f electrons in the core."], "structure": {"cell": {"a": 6.896}, "sites": [["Er", "4a", 0, 0, 0], ["Au", "8c", 0.25, 0.25, 0.25], ["In", "4b", 0.5, 0.5, 0.5]], "relaxed_in": "r²SCAN", "starting_structure": "a measured one from the Crystallography Open Database"}, "values": {"has_imaginary_modes": false, "highest_frequency_cm-1": 136, "optical_frequencies_at_gamma_cm-1": [67, 67, 67, 98, 98, 98, 118, 118, 118], "frequencies_at_zone_boundary_cm-1": {"X": [23, 23, 46, 62, 62, 77, 80, 90, 90, 131, 136, 136], "L": [40, 40, 53, 54, 55, 55, 111, 111, 112, 116, 116, 116]}, "dispersion_cm-1": {"(ζ, 0, 0)": {"ζ = 0": [0, 0, 0, 67, 67, 67, 98, 98, 98, 118, 118, 118], "ζ = 1/4*": [19, 19, 36, 61, 61, 67, 98, 98, 103, 111, 121, 121], "ζ = 1/2": [30, 30, 53, 53, 62, 64, 95, 97, 97, 117, 128, 128], "ζ = 3/4*": [26, 26, 54, 57, 57, 74, 84, 93, 93, 127, 134, 134], "ζ = 1": [23, 23, 46, 62, 62, 77, 80, 90, 90, 131, 136, 136]}, "(ζ, ζ, 0)": {"ζ = 0": [0, 0, 0, 67, 67, 67, 98, 98, 98, 118, 118, 118], "ζ = 1/4*": [20, 26, 47, 57, 59, 69, 97, 101, 105, 114, 117, 123], "ζ = 1/2": [28, 37, 37, 54, 69, 70, 90, 105, 113, 116, 119, 130], "ζ = 3/4*": [25, 41, 43, 55, 59, 64, 82, 95, 104, 130, 131, 131], "ζ = 1": [23, 23, 46, 62, 62, 77, 80, 90, 90, 131, 136, 136]}, "(ζ, ζ, ζ)": {"ζ = 0": [0, 0, 0, 67, 67, 67, 98, 98, 98, 118, 118, 118], "ζ = 1/8*": [15, 15, 33, 61, 66, 66, 98, 100, 100, 118, 118, 119], "ζ = 1/4*": [27, 27, 45, 63, 63, 63, 99, 104, 104, 118, 118, 119], "ζ = 3/8*": [36, 36, 43, 58, 58, 66, 105, 109, 109, 117, 117, 118], "ζ = 1/2": [40, 40, 53, 54, 55, 55, 111, 111, 112, 116, 116, 116]}}, "density_of_states": {"bin_width_cm-1": 10, "percent_of_modes": [0, 0, 5, 12, 7, 12, 12, 1, 4, 10, 8, 9, 13, 6]}, "mean_frequency_cm-1": 80, "mean_frequency_by_element_cm-1": {"Er": 99, "Au": 60, "In": 101}, "debye_temperature_of_the_mean_frequency_K": 154, "widest_gap_cm-1": 0, "zero_point_energy_meV_per_atom": 14.9, "vibrational_free_energy_meV_per_atom": {"50 K": 12, "100 K": 2, "200 K": -34, "298 K": -81, "600 K": -273, "1000 K": -588}, "vibrational_entropy_J_per_K_mol_atoms": {"50 K": 12.3, "100 K": 25.8, "200 K": 41.9, "298 K": 51.7, "600 K": 69.0, "1000 K": 81.7}, "isochoric_heat_capacity_J_per_K_mol_atoms": {"50 K": 16.2, "100 K": 22.0, "200 K": 24.1, "298 K": 24.6, "600 K": 24.9, "1000 K": 24.9}, "isochoric_specific_heat_at_298_K_J_per_g_K": 0.145, "mean_on_site_force_constant_N_per_m": {"Er": 107, "Au": 51, "In": 74}, "rms_displacement_along_one_axis_at_298_K_Å": {"Er": 0.104, "Au": 0.132, "In": 0.103}, "rms_displacement_along_one_axis_at_0_K_Å": {"Er": 0.036, "Au": 0.041, "In": 0.041}}, "ground_state": {"method": "r²SCAN", "program": "our DFT code", "energy_above_hull_meV_per_atom": 0, "magnetic_order_without_4f_moments": "none"}, "notes_on_the_results": {"notes": ["The zone's boundary is listed only where a wave doubles the cell. The softest mode there has 77% of its kinetic energy on Au and 16% on Er, and moves the atoms mostly across the wavevector. Au moves furthest.", "The spectrum has no gap wider than 6 cm⁻¹."]}, "run_times": {"this_property": ["Our DFT code, r²SCAN single point (4 atoms, 12×12×12 k-mesh): 10 s on 4 vCPUs (Intel Xeon).", "Our DFT code, r²SCAN single point, 11 runs: from 29 s (4 atoms, 12×12×12 k-mesh) to 3.6 min (16 atoms, 432 k-points) on 16 vCPUs (Intel Xeon), summing to 21 min.", "phonopy, phonon spectrum and thermal properties from given force constants (4 atoms): 2 s on 4 vCPUs (Intel Xeon).", "phonopy, phonon density of states from given force constants (4 atoms): 2 s on 4 vCPUs (Intel Xeon).", "phonopy, phonon dispersion from given force constants (4 atoms): 1 s on 4 vCPUs (Intel Xeon).", "Together these used 5.6 vCPU-hours."]}}